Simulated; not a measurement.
{"formula": "MnNiSi", "space_group": "Pnma", "property": "thermal expansion", "method": {"name": "the quasi-harmonic approximation to first order (Grüneisen's relation), by finite displacements in r²SCAN", "program": "The DFT code for the forces and stresses, with our own scripts for the phonons and their sums", "known_error": "In our test of r²SCAN on 24 metals, mostly elements, the mean coefficient near 300 K was typically 10% from the measured one, and nine in ten were within 27%, while along an axis r²SCAN and PBEsol differed by up to 7 × 10⁻⁶/K in seven metals, and by 17 in a layered one."}, "notes": ["The phonons are frozen waves at 6 special wavevectors, in supercells of up to 48 atoms, with the crystal pulled and pushed by up to 0.8%.", "The modes and the stiffness are kept as at 0 K, so above 300 K a real crystal's coefficient usually rises further than these do.", "The full quasi-harmonic approximation, which lets the crystal soften as it swells, is no surer than the first order. Here the full approximation takes each frequency as a straight line in the strain. In our test on seven cubic crystals, a fifth to a third of its rise over the first-order value came from that simplification.", "The listed modes are at the volume of 0 K, and their Grüneisen parameters are for pressure from all sides. A single mode's is less sure than a group's, above all at a low frequency.", "In a metal the axes are much less sure than their mean.", "Left out are defects, melting and other changes of phase, and any anharmonicity beyond the modes' shift with strain.", "The spins are held in their order of 0 K at every temperature, so the change of volume as that order is lost, as in Invar, is left out too, as is their heat capacity.", "Heat's excitation of an ion's low-lying d or f levels isn't calculated, so where such levels are unequally filled the axes can be far off.", "In our test of r²SCAN on magnetic metals, the mean coefficient was 1% too high for Fe, 18% too high for Co, 19% too low for Ni (against values from memory), and 2.4 times the measured one for Cr, which is near its Néel point.", "A mean coefficient is over the directions, and at one temperature unless a range is named. The bulk moduli are Reuss's bound. Those at 0 and 300 K are the static lattice's at those temperatures' volumes, so they have only the softening that comes from swelling. The modes are grouped by frequency, and their Grüneisen parameters are weighted by heat capacity. Those, the thermal pressures and any compliances are at the volume of 0 K with zero-point motion, and the mean coefficient is the thermal pressure over three times the modulus there.", "Wavevectors q are in the reciprocal axes of the conventional cell.", "The remaining notes are on the crystal's structure and ground state.", "r²SCAN can give a metal moments that are too large, or that the real one lacks, and can choose the wrong order.", "r²SCAN's large moments on Mn made several metals' volumes over 5% too large in our tests."], "caution": "Some of these results are doubtful; see the notes after them.", "values": {"mean_linear_expansion_at_300_K_1e-6_per_K": 11.8, "expansion_by_axis_at_300_K_1e-6_per_K": {"a": 9.4, "b": 16.1, "c": 9.8}, "thermal_pressure_by_axis_at_300_K_MPa_per_K": {"a": 4.7, "b": 5.6, "c": 5.6}, "compliances_at_0_K_per_TPa": {"S11": 7.17, "S22": 7.69, "S33": 4.09, "S12": -3.62, "S13": -0.71, "S23": -1.74}, "mean_linear_expansion_by_temperature_1e-6_per_K": {"100 K": 5.7, "200 K": 10.1, "300 K": 11.8, "400 K": 12.5, "500 K": 12.9, "700 K": 13.4, "1000 K": 13.8, "1300 K": null}, "mean_linear_expansion_from_300_to_1000_K_1e-6_per_K": 13.1, "fully_quasi_harmonic_expansion_at_300_K_1e-6_per_K": 12.6, "electrons_part_of_expansion_1e-6_per_K": 0.2, "mean_gruneisen_parameter_at_300_K": 1.71, "mean_frequency_by_third_of_the_modes_cm-1": {"lowest": 153, "middle": 214, "highest": 385}, "gruneisen_parameter_by_third_of_the_modes": {"lowest": 1.6, "middle": 1.8, "highest": 1.6}, "part_of_mean_expansion_by_third_of_the_modes_1e-6_per_K": {"lowest": 4.1, "middle": 4.3, "highest": 3.1}, "thermal_pressure_at_300_K_MPa_per_K": 5.2, "zero_point_swelling_percent_of_volume": 0.7, "volume_at_300_K_Å3_per_atom": 12.13, "density_at_300_K_g_per_cm3": 6.47, "static_bulk_modulus_GPa": 152, "bulk_modulus_at_0_K_GPa": 147, "bulk_modulus_at_300_K_GPa": 142, "heat_capacity_at_constant_pressure_at_300_K_J_per_K_mol_atoms": 22.5, "specific_heat_at_300_K_J_per_g_K": 0.475, "electrons_part_of_heat_capacity_J_per_K_mol_atoms": 0.2, "calculated_wavevectors": [{"at": "q = (0, 0, 1/2)", "percent_of_zone": 12.5, "modes_as_cm-1_and_gruneisen_parameter": [[84, 0.9], [84, 0.9], [91, 1.4], [91, 1.4], [150, 1.8], [150, 1.8], [168, 1.5], [168, 1.5], [185, 1.72], [185, 1.72], [186, 2.2], [186, 2.2], [193, 1.96], [193, 1.96], [200, 1.91], [200, 1.91], [205, 1.95], [205, 1.95], [216, 1.91], [216, 1.91], [226, 1.87], [226, 1.87], [244, 1.93], [244, 1.93], [340, 1.68], [340, 1.68], [353, 1.53], [353, 1.53], [383, 1.48], [383, 1.48], [400, 1.51], [400, 1.51], [407, 1.7], [407, 1.7], [423, 1.62], [423, 1.62]]}, {"at": "q = (1/2, 0, 1/2)", "percent_of_zone": 12.5, "modes_as_cm-1_and_gruneisen_parameter": [[104, 1.3], [104, 1.3], [122, 2.0], [122, 2.0], [134, 1.6], [134, 1.6], [145, 1.9], [145, 1.9], [191, 1.73], [191, 1.73], [195, 2.08], [195, 2.08], [199, 1.94], [199, 1.94], [206, 2.0], [206, 2.0], [215, 1.74], [215, 1.74], [217, 2.03], [217, 2.03], [217, 1.85], [217, 1.85], [230, 1.72], [230, 1.72], [339, 1.69], [339, 1.69], [352, 1.64], [352, 1.64], [391, 1.48], [391, 1.48], [391, 1.52], [391, 1.52], [414, 1.7], [414, 1.7], [417, 1.65], [417, 1.65]]}, {"at": "q = (0, 1/4, 1/2)", "percent_of_zone": 25.0, "modes_as_cm-1_and_gruneisen_parameter": [[101, 1.4], [101, 1.4], [119, 1.5], [119, 1.5], [165, 2.1], [165, 2.1], [171, 1.87], [171, 1.87], [181, 1.55], [181, 1.55], [193, 2.0], [193, 2.0], [194, 1.73], [194, 1.73], [199, 1.86], [199, 1.86], [204, 1.71], [204, 1.71], [210, 1.69], [210, 1.69], [213, 1.96], [213, 1.96], [253, 1.9], [253, 1.9], [344, 1.54], [344, 1.54], [353, 1.63], [353, 1.63], [389, 1.52], [389, 1.52], [397, 1.48], [397, 1.48], [413, 1.7], [413, 1.7], [419, 1.63], [419, 1.63]]}, {"at": "q = (1/2, 1/4, 1/2)", "percent_of_zone": 25.0, "modes_as_cm-1_and_gruneisen_parameter": [[120, 0.9], [120, 0.9], [121, 1.2], [121, 1.2], [145, 1.6], [145, 1.6], [147, 1.7], [147, 1.7], [188, 1.96], [188, 1.96], [189, 2.03], [189, 2.03], [205, 1.86], [205, 1.86], [206, 1.83], [206, 1.83], [210, 1.64], [210, 1.64], [211, 2.05], [211, 2.05], [232, 1.76], [232, 1.76], [234, 1.84], [234, 1.84], [338, 1.6], [338, 1.6], [350, 1.64], [350, 1.64], [393, 1.52], [393, 1.52], [396, 1.5], [396, 1.5], [416, 1.64], [416, 1.64], [416, 1.7], [416, 1.7]]}, {"at": "q = (0, 1/2, 1/2)", "percent_of_zone": 12.5, "modes_as_cm-1_and_gruneisen_parameter": [[132, 1.6], [132, 1.6], [150, 1.4], [150, 1.4], [169, 1.8], [169, 1.8], [171, 1.84], [171, 1.84], [176, 1.94], [176, 1.94], [180, 1.79], [180, 1.79], [189, 1.57], [189, 1.57], [198, 1.8], [198, 1.8], [201, 1.42], [201, 1.42], [207, 1.68], [207, 1.68], [230, 1.78], [230, 1.78], [253, 1.79], [253, 1.79], [338, 1.45], [338, 1.45], [357, 1.63], [357, 1.63], [381, 1.51], [381, 1.51], [405, 1.46], [405, 1.46], [416, 1.66], [416, 1.66], [418, 1.71], [418, 1.71]]}, {"at": "q = (1/2, 1/2, 1/2)", "percent_of_zone": 12.5, "modes_as_cm-1_and_gruneisen_parameter": [[134, 1.1], [134, 1.1], [134, 1.1], [134, 1.1], [168, 1.4], [168, 1.4], [168, 1.4], [168, 1.4], [177, 2.06], [177, 2.06], [177, 2.06], [177, 2.06], [193, 1.91], [193, 1.91], [193, 1.91], [193, 1.91], [207, 1.69], [207, 1.69], [207, 1.69], [207, 1.69], [243, 1.77], [243, 1.77], [243, 1.77], [243, 1.77], [347, 1.6], [347, 1.6], [347, 1.6], [347, 1.6], [394, 1.51], [394, 1.51], [394, 1.51], [394, 1.51], [417, 1.69], [417, 1.69], [417, 1.69], [417, 1.69]]}]}, "structure": {"cell": {"a": 5.934, "b": 3.532, "c": 6.852}, "sites": [["Mn", "4c", 0.0291, 0.25, 0.1714], ["Ni", "4c", 0.1412, 0.25, 0.5602], ["Si", "4c", 0.2629, 0.25, 0.8709]], "relaxed_in": "r²SCAN", "starting_structure": "a calculated one from the Materials Project"}, "ground_state": {"method": "r²SCAN", "program": "dft", "energy_above_hull_meV_per_atom": 0, "magnetic_order": "ferromagnetic"}, "notes_on_the_results": {"notes": ["As a check, a set that samples the zone more coarsely (2 special wavevectors, in supercells of up to 24 atoms) gives a mean coefficient of 11.9 × 10⁻⁶/K and a mean Grüneisen parameter of 1.72, both at 300 K. Along an axis the two sets' coefficients differ by up to 1.7 × 10⁻⁶/K. Both sets were chosen by the learned potential PET-OMat, which gives 8.5 × 10⁻⁶/K for the mean coefficient at 300 K, on a structure that the potential relaxed and DFT didn't.", "By 1300 K its length along an axis has changed by over 1.7%, beyond which this first-order theory isn't trusted. At face value, and if the crystal stays solid, its mean coefficient is 14.1 × 10⁻⁶/K at 1300 K, which isn't counted as a result.", "In the coarser set of wavevectors, the Grüneisen parameters of the groups of modes differ by up to 0.02, and their mean frequencies by up to 1%.", "No mode at these wavevectors has a negative Grüneisen parameter.", "In DFT the crystal has no imaginary mode at the wavevectors that were calculated for these numbers, near the volume that zero-point motion gives it. The electrons are smeared by 0.25 eV, which can hide an instability that comes from states near the Fermi level. The crystal is stable throughout the zone in the learned potential PET-OMat, on a structure that the potential relaxed and DFT didn't.", "A separate calculation of its harmonic spectrum, by frozen waves, found no imaginary mode at its own wavevectors."]}, "run_times": {"this_property": ["The learned potential PET-OMat, relaxation, and quasi-harmonic phonons in supercells (12-atom unit cell): 1.9 min on 4 vCPUs (AMD EPYC).", "r²SCAN single point, 220 runs (spin-polarised): from 19 s (12 atoms, 420 k-points) to 6.2 min (48 atoms, 4×4×4 k-mesh) on 16 vCPUs, summing to 7.5 h.", "Together these used 120 vCPU-hours."]}}